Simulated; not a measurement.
{"property": "formation energy and charge levels of a defect in a 2D semiconductor or insulator", "host": "monolayer WSe₂ (2H)", "formula": "WSe2", "defect": "a vacancy on a site of Se beside a vacancy on a site of Se in the same plane of atoms", "symbol": "v_Se–v_Se", "series": ["Atoms on a site of Se, beside a vacancy on a site of Se in the same plane of atoms, in monolayer WSe₂, with what is put in changing", "Monolayers with a vacancy on the site of an anion beside a vacancy on the site of an anion in the same plane of atoms, with the host changing"], "method": "Plane-wave PAW DFT in our DFT code, on a free-standing monolayer that repeats only in its plane, with no symmetry and no vibrations. r²SCAN+rVV10 made 73 rough relaxations in a cell of 48 sites at one k-point, from different sites, remade bonds, random moves and net spins, and from the lowest neutral shapes among 120 relaxations in the learned potential PET-MAD and in another. r²SCAN+rVV10 relaxed the lowest few at each charge in the main cell of 108 sites at Γ, and HSE06, which has no dispersion here, relaxed the lowest few of those, and each charge's shape at the next. r²SCAN+rVV10 also tried HSE06's lowest. rev-vdW-DF2 relaxed only r²SCAN+rVV10's lowest, or failing that HSE06's. Each of these three functionals has its own lattice, which is held. Forces were brought under 0.025 eV/Å. The charges from −2 to +2 were tried. The screened hybrid is a single point on HSE06's structure. It is r²SCAN with a share of exact exchange that follows the sheet's calculated screening, from 6% at short range to 100% at long range. Spin–orbit coupling is only in the values that name it, which are single points with any moment along the normal. Each listed charge's lowest state in the main cell was tested by our DFT code's search for lower electronic states. A charged cell is corrected to a lone defect by our own form of the dielectric-slab correction (after Komsa and others, Phys. Rev. X 4, 031044), with r²SCAN+rVV10's static polarisabilities and the far atoms' potentials.", "lab_check_and_known_error": "This kind missed its lab check for levels, sites and ionisation energies, and passed it for the type of doping. The levels were measured by tunnelling in Mo and W dichalcogenides on substrates, while these sheets are free, and are themselves uncertain by 0.1 to 0.35 eV. With spin–orbit shifts added, HSE06's one-electron levels missed 21 measured depths by 0.30 eV on average (14% of the gap, against a mark of 10%), mostly by being shallower, and ordered 87% of clearly different pairs rightly. Its charge transition levels missed 12 by 0.29 eV (15%), the screened hybrid's by 0.27 (14%), and both ordered only 55% rightly. HSE06 had the measured type of doping in 24 of 26 cases, and the site, shape or spin in 10 of 14, some of them measured on thicker crystals, and two hosts' ionisation energies missed by 3% on average. Before doubtful measurements were set aside those were 25 of 29, 10 of 15 and, for three hosts, 6%. No formation energy was checked against a measurement. In r²SCAN+rVV10, and mostly in Mo and W dichalcogenides, a cell about twice as large moved formation energies and levels by 0.02 eV on average (under 1% of the mean energy or gap), though a shallow carrier's can move by 0.2. In that functional VASP repeated 49 formation energies to 0.02 eV on average (0.7% of their mean size), and 99 levels to under 0.01 eV (0.3% of the gap). In 59 cases from across this kind, a search with three times the starts found an HSE06 state that was over 0.1 eV lower (4% of a typical gap) at 10 of 195 charges, by up to 0.85 eV, though at none in a Mo or W dichalcogenide.", "definitions": "A defect counts as named while its guests stay near their sites and no other atom leaves its own by most of a bond. Other defects of the same atoms, such as swaps, weren't searched in full. Charge transition levels are thermodynamic, between the lowest shapes and spins found at each charge, and include the weakly screened energy of charging a sheet in vacuum. Of the band gaps, only the screened hybrid's and G₀W₀'s have that energy too, so a level just beyond another method's edge (a negative depth) can be inside a free sheet's gap. The screened hybrid's depths can be a few tenths of an eV too large, as its gap is mostly wider than G₀W₀'s and lacks spin–orbit coupling. A substrate or a dielectric would narrow the gap, and make donors and acceptors shallower. A carrier spreads over the cell if its mean weight on the outer half of the atoms is over 60% of that on all. A charge that is only such a carrier isn't counted, and a method that doesn't hold a charge has no value for its levels. A defect that is positive at mid-gap acts as a donor, and one that is negative as an acceptor, while a neutral one may still be a deep trap. There two charges are given where a level lies within 0.1 eV, and a neutral defect's spread carrier counts as given up. The screening length is 2π times the in-plane polarisability. One-electron levels are Kohn–Sham eigenvalues above that method's valence band, aligned by the far atoms with no charge correction. They're among the ten bands on either side of the last filled one, less those that spread over the cell. Without spin or spin–orbit coupling each holds two electrons. HSE06's solid reservoirs have r²SCAN+rVV10's cells, which are scaled to its own minimum unless they hold layers, chains or molecules. In a limit that is rich in one of the host's elements, the monolayer sets the other's, and no further compound is considered. A method in which the monolayer is unstable against its elements has no such limits. Heights count from the bent sheet, and nearest atoms are in Å from the defect's middle, with z along the normal. Moments are Hirshfeld's. A small v is a vacancy.", "notes": ["In r²SCAN+rVV10 the level to the charge +2 lies well inside the valence band, and isn't listed.", "At the charge +1, r²SCAN+rVV10 didn't hold a further hole at the defect."], "host_values": {"lattice_constants_Å": {"HSE06": [3.287], "r²SCAN+rVV10": [3.299], "rev-vdW-DF2": [3.304]}, "bonds_in_HSE06_Å": {"W–Se": [2.52]}, "band_gap_eV": {"HSE06": 2.08, "screened hybrid": 2.58, "r²SCAN+rVV10": 1.7, "rev-vdW-DF2": 1.6, "r²SCAN+rVV10 with spin–orbit coupling": 1.41, "G₀W₀ from r²SCAN, on HSE06's structure": 2.35}, "valence_band_from_the_vacuum_eV": {"HSE06": -5.47, "screened hybrid": -5.77, "r²SCAN+rVV10": -5.34, "rev-vdW-DF2": -5.31, "r²SCAN+rVV10 with spin–orbit coupling": -5.09}, "static_screening_length_in_r²SCAN+rVV10_Å": 44.1, "formation_energy_eV_per_formula_unit": {"HSE06": -1.94, "r²SCAN+rVV10": -1.62, "rev-vdW-DF2": -1.48}}, "formation_energy_when_neutral_eV": {"from solid Se (P3_121)": {"HSE06": 5.79, "r²SCAN+rVV10": 5.74, "rev-vdW-DF2": 5.32}, "W-rich": {"HSE06": 3.85, "r²SCAN+rVV10": 4.12, "rev-vdW-DF2": 3.84}, "Se-rich": {"HSE06": 5.79, "r²SCAN+rVV10": 5.74, "rev-vdW-DF2": 5.32}}, "energy_to_part_it_into_its_two_neutral_defects_eV": {"HSE06": 0.03, "r²SCAN+rVV10": 0.05, "rev-vdW-DF2": 0.04}, "charge_with_the_Fermi_level_at_mid_gap": {"HSE06": "0", "screened hybrid": "0", "r²SCAN+rVV10": "0", "rev-vdW-DF2": "0"}, "charges_stable_within_the_gap": {"HSE06": [0, -1], "screened hybrid": [0, -1]}, "charge_transition_levels": [{"transition": "(0/-1)", "from_the_vacuum_eV": {"HSE06": -3.93, "screened hybrid": -3.98, "r²SCAN+rVV10": -4.0, "rev-vdW-DF2": -3.99, "r²SCAN+rVV10 with spin–orbit coupling": -3.98}, "above_the_valence_band_eV": {"HSE06": 1.54, "screened hybrid": 1.79, "r²SCAN+rVV10": 1.35, "rev-vdW-DF2": 1.32, "r²SCAN+rVV10 with spin–orbit coupling": 1.11}, "below_the_conduction_band_eV": {"HSE06": 0.53, "screened hybrid": 0.79, "r²SCAN+rVV10": 0.36, "rev-vdW-DF2": 0.28, "r²SCAN+rVV10 with spin–orbit coupling": 0.31}}, {"transition": "(-1/-2)", "from_the_vacuum_eV": {"HSE06": -3.15, "screened hybrid": -3.17, "r²SCAN+rVV10": -3.19, "rev-vdW-DF2": -3.25, "r²SCAN+rVV10 with spin–orbit coupling": -3.17}, "above_the_valence_band_eV": {"HSE06": 2.33, "screened hybrid": 2.6, "r²SCAN+rVV10": 2.16, "rev-vdW-DF2": 2.07, "r²SCAN+rVV10 with spin–orbit coupling": 1.92}, "below_the_conduction_band_eV": {"HSE06": -0.25, "screened hybrid": -0.02, "r²SCAN+rVV10": -0.45, "rev-vdW-DF2": -0.47, "r²SCAN+rVV10 with spin–orbit coupling": -0.5}}], "agreement_of_the_methods": "HSE06, r²SCAN+rVV10 and rev-vdW-DF2 agree on the sign of the formation energy from the elements, and span 0.47 eV, or 8% of the largest. HSE06, screened hybrid, r²SCAN+rVV10 and rev-vdW-DF2 agree on its charge at mid-gap. From the vacuum, the 4 functionals' (0/-1) levels span 0.07 eV, or 3% of HSE06's gap. From the vacuum, the 4 functionals' (-1/-2) levels span 0.10 eV, or 5% of HSE06's gap.", "states": [{"charge": 0, "method": "HSE06", "net_spin_μB": 0, "structure": "A site of Se is empty, and around it W–W is 3.02 (×2) and 3.18 Å, against 3.29 Å in the perfect sheet. A site of Se is empty, and around it W–W is 3.02 (×2) and 3.18 Å, against 3.29 Å in the perfect sheet. The two sites are 3.28 Å apart, in one plane of atoms. The sheet bends by 0.2 Å across the cell.", "one_electron_levels_in_the_gap_eV": {"HSE06": ["1.51: empty, 71% on W, 29% on Se", "1.58: empty, 70% on W, 30% on Se", "1.82: empty, 67% on W, 33% on Se"], "r²SCAN+rVV10 with spin–orbit coupling": ["0.83 (×2): empty", "1.03 (×2): empty", "1.16 (×2): empty"]}, "nearest_atoms": ["W -2.34 2.31 -0.18", "W 2.30 -0.54 -0.22", "W 0.68 2.26 -0.22", "W 0.83 -3.18 -0.18", "W -0.72 -0.41 -0.32", "Se 2.17 1.25 1.51", "Se -2.20 -1.27 1.50", "Se 3.93 -1.41 1.53", "Se 0.75 4.11 1.53", "Se -3.95 1.43 1.56", "Se -0.74 -4.13 1.56", "Se -2.40 4.16 1.55", "Se 2.41 -4.16 1.54", "Se -0.85 1.41 -1.99", "Se 0.79 -1.45 -1.99"]}, {"charge": -1, "method": "HSE06", "net_spin_μB": 1, "structure": "A site of Se is empty, and around it W–W is 2.94, 2.99 and 3.24 Å, against 3.29 Å in the perfect sheet. A site of Se is empty, and around it W–W is 2.93, 3.00 and 3.24 Å, against 3.29 Å in the perfect sheet. The two sites are 3.28 Å apart, in one plane of atoms. Of the host's atoms, these have drawn together: W–W from 3.29 to 2.93 Å and W–W from 3.29 to 2.94 Å. The sheet bends by 0.2 Å across the cell.", "largest_moments_μB": ["W 0.30", "W 0.27", "W 0.26"], "one_electron_levels_in_the_gap_eV": {"HSE06": ["0.90: up, filled, 70% on W, 30% on Se", "1.82: up, empty, 70% on W, 30% on Se", "2.03: up, empty, 66% on W, 34% on Se", "1.71: down, empty, 70% on W, 30% on Se", "1.99: down, empty, 68% on W, 32% on Se"], "r²SCAN+rVV10 with spin–orbit coupling": ["0.66: filled", "1.04: empty", "1.23: empty", "1.36 (×2): empty", "1.41: empty"]}, "charge_correction_eV": 0.75, "nearest_atoms": ["W 2.29 -0.59 -0.22", "W 0.64 2.28 -0.22", "W 0.87 -3.23 -0.21", "W -2.36 2.37 -0.21", "W -0.63 -0.36 -0.33", "Se 2.12 1.22 1.51", "Se -2.15 -1.24 1.47", "Se 0.73 4.12 1.53", "Se 3.93 -1.43 1.53", "Se -3.94 1.45 1.55", "Se -0.71 -4.14 1.55", "Se -2.40 4.19 1.54", "Se 2.42 -4.17 1.54", "Se 0.80 -1.48 -2.01", "Se -0.88 1.44 -2.01"]}, {"charge": -2, "method": "HSE06", "net_spin_μB": 0, "structure": "A site of Se is empty, and around it W–W is 2.84, 2.90 and 3.29 Å, against 3.29 Å in the perfect sheet. A site of Se is empty, and around it W–W is 2.84, 2.90 and 3.29 Å, against 3.29 Å in the perfect sheet. The two sites are 3.28 Å apart, in one plane of atoms. Of the host's atoms, these have drawn together: W–W from 3.29 to 2.84 Å (×2) and W–W from 3.29 to 2.90 Å (×2). The sheet bends by 0.2 Å across the cell.", "one_electron_levels_in_the_gap_eV": {"HSE06": ["0.20: filled, 73% on W, 27% on Se", "0.80: filled, 71% on W, 29% on Se"], "r²SCAN+rVV10 with spin–orbit coupling": ["0.62 (×2): filled"]}, "charge_correction_eV": 3.01, "nearest_atoms": ["W 2.33 -0.73 -0.25", "W 0.53 2.38 -0.25", "W 0.91 -3.26 -0.25", "W -2.37 2.41 -0.25", "W -0.47 -0.27 -0.36", "Se 1.98 1.15 1.43", "Se -2.05 -1.19 1.41", "Se -0.68 -4.14 1.53", "Se -3.93 1.48 1.53", "Se 3.95 -1.47 1.54", "Se 0.70 4.16 1.54", "Se -2.40 4.21 1.52", "Se 2.45 -4.18 1.52", "Se 0.82 -1.52 -2.06", "Se -0.91 1.48 -2.06"], "next_states_found": [{"higher_by_eV": {"HSE06": 0.17}, "net_spin_μB": 2, "structure": "A site of Se is empty, and around it W–W is 2.90, 3.16 and 3.26 Å, against 3.29 Å in the perfect sheet. A site of Se is empty, and around it W–W is 2.90, 3.16 and 3.25 Å, against 3.29 Å in the perfect sheet. The two sites are 3.28 Å apart, in one plane of atoms. Of the host's atoms, these have drawn together: W–W from 3.29 to 2.90 Å (×2). The sheet bends by 0.2 Å across the cell."}]}], "run_times": ["r²SCAN+rVV10 single point in our DFT code (48 atoms): 18 s on 4 vCPUs (AMD EPYC).", "r²SCAN+rVV10 rough relaxations of the search, up to eight in turn, in our DFT code, 19 runs (46 atoms): 31 to 820 s each on 4 vCPUs (AMD EPYC, Intel Xeon).", "relaxations with a learned potential, and not DFT (46 atoms): 10 s on one shared H100.", "relaxations with the learned potential PET-MAD, and not DFT (46 atoms): 110 s on 16 vCPUs (AMD EPYC).", "r²SCAN+rVV10 single point in our DFT code, 5 runs (106 to 108 atoms): 29 to 98 s each on 16 vCPUs (AMD EPYC).", "r²SCAN+rVV10 relaxation in our DFT code, 11 runs (106 atoms): 43 to 515 s each on 16 vCPUs (AMD EPYC, Intel Xeon).", "HSE06 single point in our DFT code (108 atoms): 14 s on one H200.", "HSE06 relaxation in our DFT code, 2 runs (106 atoms): 105 to 252 s each on 16 vCPUs (AMD EPYC).", "HSE06 relaxation in our DFT code, 5 runs (106 atoms): 14 to 30 s each on one H200.", "HSE06 search for a lower electronic state in our DFT code, 3 runs (106 atoms): 44 to 64 s each on one H200.", "r²SCAN+rVV10 search for a lower electronic state in our DFT code, 3 runs (106 atoms): 192 to 354 s each on 16 vCPUs (AMD EPYC).", "screened hybrid single point in our DFT code (108 atoms): 24 s on one H100.", "screened hybrid single point with a search for a lower electronic state in our DFT code, 3 runs (106 atoms): 39 to 113 s each on one H200.", "rev-vdW-DF2 single point in our DFT code (108 atoms): 27 s on 16 vCPUs (AMD EPYC).", "rev-vdW-DF2 relaxation with a search for a lower electronic state in our DFT code, 3 runs (106 atoms): 52 to 130 s each on 16 vCPUs (AMD EPYC).", "r²SCAN+rVV10 spin–orbit single point in our DFT code (108 atoms): 14 s on one H100.", "r²SCAN+rVV10 spin–orbit single point with a search for a lower electronic state in our DFT code, 3 runs (106 atoms): 17 to 37 s each on one H200."]}